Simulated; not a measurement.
{"property": "binding energies and charge levels of a defect pair", "host": "zinc-blende GaSb", "formula": "GaSb", "space_group": "F-43m", "defect": "Si on a site of Sb next to an interstitial H", "symbol": "Si_Sb–H_i", "method": "The defects' values and the gaps are calculated by DFT, and not measured. The main ones are the hybrid HSE06's, with r²SCAN's beside them where those were obtained. The program is the DFT code, a plane-wave PAW code, at 420 eV, with one mean-value k-point in each supercell. In every functional the cell is held at r²SCAN's lattice, and the host's sites and the distances between them are r²SCAN's. At each charge r²SCAN relaxed many starts in the small cell (sites, bonds made or broken, spins and random moves), and the best of those in the main cell. HSE06 then relaxed the best few at the charges that might be stable, with further starts where a carrier might settle on one atom. In the main cell the lowest states' energies add r²SCAN's change from that k-point to a 2×2×2 mesh. Charged cells have Kumagai and Oba's correction (Phys. Rev. B 89, 195205), by our own code, with the static permittivity. Band edges are the perfect crystal's in the same functional, a hybrid's from a coarse mesh plus r²SCAN's change to a fine one, and they aren't shifted to the measured gap. As a check of the size, r²SCAN's lowest structures were relaxed again in the large cell. There is no spin–orbit coupling, dispersion term or vibrational energy. Each run's spin is collinear and fixed. Open shells with no net spin were tried only on dangling bonds in a covalent crystal, or where some moments had turned over by themselves. Holes on separate anions were mostly tried only with parallel spins, so their net spin is undecided.", "known_error": "Against 60 measured levels of pairs, most of them in Si and none a deep one in an oxide, this method's HSE06 missed by 0.09 eV on average and by at most 0.42, so close levels or spins may be in the wrong order, and 14 of the 60 came out metastable or at or beyond a band's edge. Against 18 measured binding energies HSE06 missed by 0.21 eV on average and by at most 0.74, nearly always binding too strongly. Other functionals' values weren't checked against measurements. Levels in wide-gap oxides and nitrides are probably less sure, since they move with the share of exact exchange. The large cell moved about 95% of r²SCAN's levels and bindings by 0.09 eV or less, though it tends to move a layered host's further. Searching 61 defects again, with three times the random moves, found a lower state in HSE06 for 5 of them, by 0.2 to 0.5 eV, and at 7 of 183 stable charges.", "definitions": "The two parts are nearest neighbours of their kinds of site, and an interstitial lies beside its partner or on an atom beside it. A binding energy is the separate parts' energy less the pair's, so it's positive where they attract. At a fixed charge the parts share it in the cheapest way that their counted states allow, which may leave a hole (h⁺) or an electron (e⁻) to the crystal. At a given Fermi level each has its own stable charge, and electrons come and go at that level. A neutral defect is the lowest of its neutral state and its charged ones with their carriers given to the crystal, at the band's edge or self-trapped. Each charge has the lowest sites, shape and spin that were found for it, so a level may join states on unlike sites. Levels are thermodynamic. Stable charges, structures and unlabelled values are HSE06's. A level at or just beyond an edge is of a localised state, and may lie inside the real gap, above all where HSE06's is too narrow. Another functional's values are for the same charges, from its own valence band, and may lie outside its own gap. They're left out where no such state was obtained in it, or its lowest isn't counted. A state isn't counted if a carrier has over 30% of its weight spread on the far half of the atoms, so shallow, hydrogen-like levels are missing, and such a donor or acceptor shows as charged across the gap. Nor is one in which the host breaks down at an extreme charge, by joining its anions with more holes than the parts bring or by further atoms leaving their sites, though most that have a milder charge's shape do count, as do most pairs with v_O at +2. Such states weren't searched in full. A state's energy is its cell's less the perfect cell's, with its electrons exchanged at the valence band's top and no reservoir for its atoms. Its nearest atoms are in Å from its middle. An atom's moment is the spin in its share of the cell, which can be a neighbour's dangling bond's. A small v is a vacancy.", "notes_with_values_in_HSE06_unless_they_name_another_method": ["Some of these results are doubtful; see the notes after them."], "band_gap_eV": {"HSE06": 0.76, "r2SCAN": 0.41}, "binding_energies": {"at_fixed_charge": [{"reaction": "Si_Sb(-1) + H_i(+1) → Si_Sb–H_i(0)", "binding_eV": {"HSE06": 0.86, "r2SCAN": 0.83, "r2SCAN_in_the_large_cell": 0.82}}], "by_fermi_level_in_HSE06": [{"fermi_level": "the valence band's top", "reaction": "Si_Sb(-1) + H_i(+1) → Si_Sb–H_i(0)", "binding_eV": {"HSE06": 0.86}}, {"fermi_level": "mid-gap", "reaction": "Si_Sb(-1) + H_i(+1) → Si_Sb–H_i(0)", "binding_eV": {"HSE06": 0.86}}, {"fermi_level": "the conduction band's bottom", "reaction": "Si_Sb(-1) + H_i(-1) → Si_Sb–H_i(0) + 2 e⁻", "binding_eV": {"HSE06": 0.32}}], "between_neutral_defects_in_HSE06": {"binding_eV": {"HSE06": 1.61}, "with_their_carriers_in_the_crystal": ["Si_Sb(-1)", "H_i(+1)"]}}, "stable_charges_in_HSE06": [0], "charge_transition_levels": [], "parts_alone": {"Si_Sb": {"stable_charges_in_HSE06": [-1], "charge_transition_levels": []}, "H_i": {"stable_charges_in_HSE06": [1, -1], "charge_transition_levels": [{"transition": "(+1/-1)", "above_valence_band_eV": {"HSE06": 0.49, "r2SCAN": 0.3, "r2SCAN_in_the_large_cell": 0.31}, "below_conduction_band_in_HSE06_eV": 0.27}], "levels_of_metastable_charges_between": [{"transition": "(0/-1)", "above_valence_band_eV": {"HSE06": 0.17, "r2SCAN": 0.05, "r2SCAN_in_the_large_cell": 0.05}, "below_conduction_band_in_HSE06_eV": 0.59}]}}, "states": [{"method": "HSE06, with r²SCAN's change to the finer mesh in its energy", "charge": 0, "stable_for_fermi_levels_eV": [0.0, 0.76], "net_spin_μB": 0, "structure": "One H lies between the sites, with 1 Si at 1.56 Å and 1 Ga at 1.78 Å. One Si lies 0.32 Å from a 4-fold site of Sb, with 1 H at 1.56 Å and 3 Ga at 2.43 Å. Those two atoms are 1.56 Å apart.", "energy_eV": {"HSE06": 5837.668}, "of_which_Kumagai_Oba_correction_eV": 0, "nearest_atoms": ["H -0.45 -0.46 -0.45", "Si 0.45 0.46 0.45", "Ga -1.48 -1.47 -1.48", "Ga 1.74 1.74 -1.16", "Ga -1.16 1.74 1.74", "Ga 1.74 -1.16 1.74", "Sb -2.85 -2.84 0.30", "Sb 0.30 -2.84 -2.85", "Sb -2.85 0.31 -2.85"], "next_state_found": {"method": "HSE06", "higher_by_eV": {"HSE06": 0.55}, "net_spin_μB": 0, "structure": "One H lies between the sites, with 1 Sb at 1.75 Å and 1 Ga at 1.86 Å. One Si lies on a 4-fold site of Sb, with 4 Ga at 2.40 to 2.44 Å. Those two atoms are 3.43 Å apart. Of the host's other atoms, these have drawn apart: Ga–Sb from 2.66 to 3.60 Å."}}], "search": {"charges_tried": [-2, -1, 0, 1, 2], "r2SCAN_relaxations_in_the_small_cell": 265, "r2SCAN_relaxations_in_the_main_cell": 20, "HSE06_relaxations": 2}, "host_crystal": {"lattice": "relaxed in r²SCAN", "primitive_cell_Å": ["3.0663 -3.0663 0.0000", "-3.0662 0.0000 -3.0659", "3.0663 3.0663 0.0000"], "atoms_Å": ["Ga 3.0663 3.0663 0.0000", "Sb 1.5332 -1.5332 -1.5330"], "static_permittivity_in_r2SCAN_xx_yy_zz": [16.8, 16.8, 16.8], "supercells": {"small": {"atoms": 64, "nearest_image_Å": 12.3}, "main": {"atoms": 216, "nearest_image_Å": 18.4, "matrix": [[3, 6, 3], [3, 0, 3], [3, 0, -3]], "k_point": [0.23, -0.23, -0.25]}, "large": {"atoms": 384, "nearest_image_Å": 24.5}}}, "notes_on_the_results": {"notes_with_values_in_HSE06_unless_they_name_another_method": ["H_i(-1) has more of the host's atoms off their sites than at +1, so its further carriers may be held by the rearranged host as much as by the defect."]}, "run_times": ["search of many r²SCAN relaxations, four at a time, in the small cell, 9 runs (64 to 65 atoms): 566 to 3,940 s each on 16 vCPUs (AMD EPYC).", "r²SCAN relaxation, in the main cell, 21 runs: 6 to 16 s each on one H100.", "HSE06 band edges, in the primitive cell (2 atoms): 10 s on 32 vCPUs (AMD EPYC).", "r²SCAN band edges, in the primitive cell, 2 runs (2 atoms): 6 to 26 s each on 32 vCPUs (AMD EPYC).", "HSE06 relaxation, in the main cell, 3 runs: 19 to 24 s each on one H100.", "r²SCAN single point, in the main cell on 2×2×2 k-points, 7 runs: 12 to 26 s each on one H100.", "r²SCAN single point, in the main cell: 5 s on one H100.", "r²SCAN relaxation, in the large cell, 2 runs: 14 to 16 s each on one H100."]}